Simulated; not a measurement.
{"formula": "FeNi3", "space_group": "Pm-3m", "property": "relaxed structure and ground state", "method": {"name": "LDA", "program": "dft", "in_general": "The crystal is relaxed with density functional theory in a plane-wave PAW code, using LDA, the local density approximation, with spin. DFT starts from a learned potential's guess (PET-MAD or PET-OMat) where that lies near the starting structure, and from the starting structure too where the guess goes far. A few collinear magnetic orders are tried wherever a moment survives, and the relaxation keeps the starting symmetry unless such an order lowers it. All this is at 0 K, for perfectly ordered crystals, without zero-point energy, spin–orbit coupling, a Hubbard U or long-range dispersion forces.", "caveats": ["Its PAW files were made for PBE, and in tests two programs' LDA formation energies typically differed by 0.01 eV per atom, and by 0.02 in oxides."]}, "values": {"volume_Å3_per_atom": 10.24, "density_g_per_cm3": 9.4, "formation_energy_eV_per_atom": -0.028, "band_gap_eV": 0.0, "magnetic_order": "ferromagnetic", "net_spin_moment_μB_per_formula_unit": 4.58, "largest_atomic_spin_moment_μB": 2.72}, "structure": {"cell": {"a": 3.447}, "sites": [["Fe", "1a", 0, 0, 0], ["Ni", "3c", 0, 0.5, 0.5]], "relaxed_in": "LDA", "starting_structure": "a measured one from the Crystallography Open Database", "before_relaxation": {"space_group": "Pm-3m", "cell": {"a": 3.545}, "sites": [["Fe", "1a", 0, 0, 0], ["Ni", "3c", 0, 0.5, 0.5]]}}, "measured": ["Measured at an unlisted temperature: a = 3.545 Å (Ahmed and Bevan, Mineralogical Magazine, 1981; COD 9013941). The relaxed volume is 8.1% smaller."], "notes_on_the_results": {"notes": ["Relaxed FeNi₃: space group Pm-3m, 4 atoms in the primitive cell, 10.24 Å³ per atom, 9.40 g/cm³", "Neighbours: Fe has 12 Ni at 2.44 Å [cuboctahedron]. Ni has 4 Fe at 2.44 Å and 8 Ni at 2.44 Å [cuboctahedron]. The shortest Fe–Fe distance is 3.45 Å.", "Formation energy: −0.028 eV per atom, from hcp Fe (space group P6_3/mmc; LDA puts this form 160 meV per atom lower than bcc Fe) and ferromagnetic fcc Ni (space group Fm-3m).", "Magnetism: ferromagnetic, with a net moment of 4.58 μB per formula unit (μ₀M = 1.303 T). The moments within atomic spheres, whose radii are about 0.4 of each atom's shortest bond and so grow with it, are Fe 2.72, Ni 0.64 μB.", "This is the lowest state found from seven collinear starts. On the structure relaxed from parallel spins, rougher runs with fewer k-points give the states these energies in meV per Fe or Ni atom, by the share of Fe–Fe pairs that are opposed: parallel, 0; 1/6 at 3.45 Å, +31; 1/3 at 3.45 Å, +48; 2/3 at 3.45 Å, +49; all at 3.45 Å, +85. With each relaxed and with the full k-points, the best other state of short period lies 47 meV per Fe or Ni atom higher. An order that turns over less often, as with two layers up and two down, or unevenly, as with one spin in four, lies closer to parallel spins, at +31 meV per Fe or Ni atom in the rougher runs, but isn't counted as the best other state. The list leaves out the state without moments, which lies at +182.", "Band gap (LDA): none, so it is a metal. The density of states at the Fermi level, averaged over about 0.1 eV, is 0.71 per eV per atom. Its spin polarisation is 57%, in favour of the minority spin."]}, "run_times": {"this_calculation": ["LDA single point, 11 runs: from 1 s (4 atoms, 686 k-points, light settings) to 50 s (16 atoms, 256 k-points, spin-polarised, light settings) on 4 vCPUs, summing to 1.8 min.", "LDA relaxation, 2 runs (4 atoms, spin-polarised): 32 s (5,324 k-points, 4 steps) and 42 s (11×11×11 k-mesh, 5 steps) on 4 vCPUs.", "LDA relaxation (8 atoms, 980 k-points, spin-polarised, 5 steps): 18 s on 16 vCPUs (AMD EPYC).", "LDA single point with band energies (4 atoms, 5,324 k-points, bands at 190 k-points, spin-polarised): 18 s on 4 vCPUs (AMD EPYC).", "Together these used 18 vCPU-minutes."]}}